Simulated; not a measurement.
{"formula": "Ge0.381Ti0.619O2", "space_group": "P4_2/mnm", "property": "random alloy", "of": {"alloy": "Ge1-xTixO2", "x": 0.619}, "method": {"name": "r²SCAN on a special quasirandom cell of 126 atoms, at 0 K and without the entropy of mixing; the gap is HSE06's without spin–orbit coupling, self-consistent on one k-point, plus what a dense mesh adds in the end members, and with degenerate band edges averaged", "program": "The DFT code, and icet 4.0 for the arrangement", "known_error": "In our tests on 25 oxides of early transition metals to which it gave 2 to 4 eV, HSE06 missed the measured gap, mostly an edge of absorption, by 0.4 eV on average, and was usually too wide."}, "notes": ["The distances are means over each shared site's 6 nearest atoms.", "The formation energy is relative to ω-Ti (lower in r²SCAN than its usual form), diamond Ge and O₂ molecules.", "The TiO₂ on the hull lies 14 meV per atom below its usual form, which is in space group P4_2/mnm (COD 9001681).", "Our list of phases has no other structure of this formula, so none was compared."], "caution": "Some of these results are doubtful; see the notes after them.", "structure": {"cell": {"a": 4.526, "c": 2.93}, "sites": [[{"Ge": 0.381, "Ti": 0.619}, "2a", 0, 0, 0], ["O", "4f", 0.3051, 0.3051, 0]], "relaxed_in": "r²SCAN", "starting_structure": "one between the relaxed GeO2 and TiO2, both begun in the structure of GeO2, which is a measured one from the Crystallography Open Database"}, "values": {"band_gap_eV": 3.26, "band_gap_with_spin_orbit_eV": 3.26, "gap_type": null, "bowing_at_this_x_eV": null, "end_members_gaps_in_this_structure_eV": {"GeO2": 3.74, "TiO2": 3.38}, "mixing_energy_meV_per_atom": 20.8, "interaction_parameter_eV_per_shared_site": 0.265, "formation_energy_eV_per_atom": -2.722, "density_g_per_cm3": 4.94, "volume_Å3_per_atom": 10.01, "volume_above_vegards_law_percent": 0.3, "mean_nearest_neighbour_distances_Å": {"Ge–O": 1.9, "Ti–O": 1.95}}, "ground_state": {"method": "r²SCAN", "program": "dft", "energy_above_hull_meV_per_atom": 30}, "notes_on_the_results": {"notes": ["The conduction bottom has only 33% of its weight at Γ, unlike an end member's, so the gap counts as neither direct nor indirect. It may be narrower in a larger cell.", "The bowing has no value, since a band edge is unlike the end members'. Taken as they stand, the gaps would give 1.08 eV.", "By a learned potential, TiO2 would distort in this structure and gain 1 meV per atom. Its energy and volume leave that out, while the alloy's cell was free to distort, so the mixing energy may be too low, and the departure from Vegard's law may be the distortion's.", "Among measured and predicted phases the hull is of TiO2 (I4_1/amd) and GeO2 (P4_2/mnm), and lies 9 meV per atom below the end members in this structure, from which the mixing energy is taken.", "The structure is the supercell's average, in GeO2's symmetry, and the atoms lie up to 0.13 Å from its sites. A learned potential took the relaxation's first steps, and DFT finished it."]}, "run_times": {"this_property": ["r²SCAN single point, 7 runs (6 atoms): from 2 s (576 k-points) to 11 s (175 k-points, spin-polarised) on 4 vCPUs, summing to 41 s.", "r²SCAN relaxation, 4 runs (6 atoms): from 3 s (90 k-points, 2 steps) to 16 s (72 k-points, 7 steps) on 4 vCPUs (AMD EPYC), summing to 30 s.", "r²SCAN relaxation (126 atoms, 2×2×2 k-mesh, 8 steps): 14 min on 16 vCPUs (AMD EPYC).", "r²SCAN single point with band energies, 6 runs (6 atoms): from 1 s (160 k-points, bands at 3 k-points) to 5 s (160 k-points, bands at 118 k-points) on 4 vCPUs, summing to 19 s.", "r²SCAN single point with band energies (126 atoms, 1 k-point, bands at 1 k-point): 79 s on 16 vCPUs (Intel Xeon).", "The learned potential PET-MAD, first guess at the structure, which DFT may not use (6 atoms): 14 s on 4 vCPUs (Intel Xeon).", "The learned potential PET-MAD, relaxations of the shaken end members, with the choice of their supercell (126 atoms): 78 s on 4 vCPUs (Intel Xeon).", "HSE06 single point with band energies, 4 runs (6 atoms, bands at 4 k-points): from 18 s (200 k-points) to 26 s (21 k-points) on 16 vCPUs, summing to 87 s.", "icet and the learned potential PET-MAD, search for a special quasirandom structure, and its relaxation to start DFT from (126 atoms): 66 s on 4 vCPUs (AMD EPYC).", "r²SCAN+SOC single point with band energies, 2 runs (6 atoms, 21 k-points, bands at 4 k-points): 7 to 9 s each on 4 vCPUs (AMD EPYC).", "HSE06 single point with unfolded bands (126 atoms, 1 k-point, bands at 1 k-point): 12 min on 16 vCPUs (AMD EPYC).", "Together these used 7.8 vCPU-hours.", "Its runs, timed or not, include those on its pure end members."]}}